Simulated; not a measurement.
{"formula": "ZnTiF6", "space_group": "R-3", "property": "point defect", "of": {"defect": "Zn on Ti's site"}, "method": {"name": "HSE06 supercell at one k-point, with the atoms held where r²SCAN left them after a search in PBEsol, and corrected for its size", "program": "VASP 6.6.1, with our DFT code for the band gap and the permittivities, and pydefect 0.10.1 for the correction", "known_error": "This sort of defect wasn't checked systematically, but donors' levels deeper than 0.1 eV were 0.3 eV from measured ones on average, and anion vacancies' 0.5 eV; it binds localised holes less deeply than our study in r²SCAN, by up to 2 eV in the widest gaps."}, "notes": ["Charges from +2 to −2 were calculated, in a supercell of 64 atoms whose images lie 10.3 Å apart. There, at one mean-value k-point, away from Γ, VASP relaxed 17 defect structures with PBEsol, and then, with r²SCAN, the best at each charge that the defect held. A relaxation stops, often at its first step in the second functional, once it is predicted to gain under 4 meV more in the first or 8 meV in the second, and that gain is counted. One that runs out of steps may have up to 50 meV left. The size correction (after Kumagai and Oba) uses a static permittivity of 8.3 to 9.2 by axis.", "No charge more negative than −2 was calculated, so any level at which this Zn takes electrons into its own s shell is missing. Each charge's spin was chosen at a k-point that splits degenerate levels, and in PBEsol unless another came close there, so a higher one may be the true one. Only the nearest neighbours are listed, so longer bonds may be left out.", "The remaining notes are on the crystal's structure and ground state.", "The gap of a halide in r²SCAN is typically 25 to 35% too narrow, by our tests."], "caution": "Some of these results are doubtful; see the notes after them.", "structure": {"cell": {"a": 5.147, "c": 13.513}, "sites": [["Zn", "3a", 0, 0, 0], ["Ti", "3b", 0, 0, 0.5], ["F", "18f", 0.0135, 0.4004, 0.2468]], "relaxed_in": "r²SCAN", "starting_structure": "a calculated one from the Materials Project"}, "values": {"host_band_gap_eV": 6.54, "stable_charges": null, "transition_levels": [{"charges": "+1/0", "above_valence_band_eV": null, "below_conduction_band_eV": null}, {"charges": "0/-1", "above_valence_band_eV": null, "below_conduction_band_eV": null}, {"charges": "-1/-2", "above_valence_band_eV": 2.84, "below_conduction_band_eV": 3.71}]}, "ground_state": {"method": "r²SCAN", "program": "our DFT code", "energy_above_hull_meV_per_atom": 0, "magnetic_order": "none"}, "notes_on_the_results": {"notes": ["VASP then ran HSE06 on four of the defect's structures and on the perfect cell, with the atoms held. Those are the states that were stable in r²SCAN or might become so, and the hybrid hasn't tested any other charge. The valence-band top is the perfect cell's highest level, moved by r²SCAN's step from its k-point to the true top, and the gap of 6.5 eV is HSE06's by our DFT code.", "The study in r²SCAN has these doubts. At a charge of 0 the second hole comes out 2.44 eV less deep than the first, but from plain r²SCAN, which tends to spread such carriers. So that charge may well lie lower, and its energy and levels aren't settled. By this method a hole also traps itself in the perfect crystal, by 1.22 eV, so no more than the rest of its depth binds it to the defect. Whether a charge more positive than 0 is stable isn't known, since that turns on an energy that this method can't give. The hybrid ran only on its structures, so a level beside a charge of 0 isn't settled here either.", "As the Fermi level rises through the gap, the defect's charge seems to go from +1 to 0, then −1, then −2. (+1/0) isn't settled, and came out 1.15 eV above the valence-band top and 5.39 eV below the conduction-band bottom. (0/−1) isn't settled, and came out 1.46 eV above the valence-band top and 5.08 eV below the conduction-band bottom. (−1/−2) lies 2.84 eV above the valence-band top and 3.71 eV below the conduction-band bottom.", "Counting from the valence-band top, the study from r²SCAN's energies, in the same gap, has (+1/0) at 0.30 eV; (0/−1) unsettled at 1.66 eV; (−1/−2) at 4.10 eV. That study's energy at a charge of −1 isn't plain r²SCAN's, whose self-interaction tends to spread a carrier. The trapped hole's energy is taken from its orbital, as calculated in the same structure without that carrier. Not all of that study's levels are settled.", "At a charge of −2, it has 6 F at 2.02 Å, where Ti had 6 F at 1.87 Å. At a charge of −1, with one unpaired electron and 93% of the atoms' spin on one Zn and four F, it has 6 F at 1.88 to 2.01 Å, where Ti had 6 F at 1.87 Å. At a charge of 0, with two unpaired electrons and 79% of the atoms' spin on one Zn and six F, it has 6 F at 1.91 Å, where Ti had 6 F at 1.87 Å. At a charge of +1, with one unpaired electron and 83% of the atoms' spin on one Zn and four F, it has 4 F at 1.82 to 1.88 Å, where Ti had 6 F at 1.87 Å (of which 2 F are now 2.25 to 2.82 Å away), and lies 0.7 Å off the site, and one F atom has moved 1.5 Å off its site, and two F have formed a bond of 1.45 Å.", "At a charge of +1, HSE06 leaves a force of 1.4 eV/Å, net of any in the perfect cell, on an atom, so that state might gain up to some tenths of an eV by relaxing. With self-interaction taken out, the study in r²SCAN traps a hole 4.10 eV from the valence-band top, at a charge of −1. Methods can differ by half an eV or more on such a carrier, even on one structure.", "HSE06 often makes so wide a gap too narrow, by a few tenths of an eV or, in the widest, by over 2 eV, so levels may lie further from one edge or both than is given, and one just inside the true gap may be missed.", "The remaining notes are on the crystal's structure and ground state.", "An estimate puts this formula's other structure higher. It rests on a stored DFT result in ABINIT's r²SCAN, shifted by a fit to the scale of our DFT code's r²SCAN. Only the shift depends on a structure that a learned potential relaxed."]}, "run_times": {"this_property": ["Our DFT code, r²SCAN single point (8 atoms, 98 k-points): 4 s on 4 vCPUs (AMD EPYC).", "Our DFT code, HSE06 single point (8 atoms, 4×4×4 k-mesh): 8 s on 16 vCPUs (AMD EPYC).", "Our DFT code, r²SCAN single point with band energies (8 atoms, 6×6×6 k-mesh, bands at 4 k-points): 6 s on 4 vCPUs (Intel Xeon).", "Our DFT code, r²SCAN DFPT Γ-point phonons, permittivity and Born charges with their ground state (8 atoms, 98 k-points, further k-points of its own for the field's response): 15 s on 16 vCPUs (AMD EPYC).", "pydefect, finite-size charge corrections, 25 runs: 2 to 4 s each on 4 vCPUs, summing to 60 s.", "Its runs, timed or not, include those on the perfect crystal, and the semilocal search for the defect's structures."]}}